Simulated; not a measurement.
{"formula": "Mg2Sn", "space_group": "Fm-3m", "property": "relaxed structure and ground state", "method": {"name": "BLYP", "program": "dft", "in_general": "The crystal is relaxed with density functional theory in a plane-wave PAW code, using BLYP, a GGA functional, with spin. DFT starts from a learned potential's guess (PET-MAD or PET-OMat) where that lies near the starting structure, and from the starting structure too where the guess goes far. A few collinear magnetic orders are tried wherever a moment survives, and the relaxation keeps the starting symmetry unless such an order lowers it. All this is at 0 K, for perfectly ordered crystals, without zero-point energy, spin–orbit coupling, a Hubbard U or long-range dispersion forces."}, "structure": {"cell": {"a": 6.883}, "sites": [["Mg", "8c", 0.25, 0.25, 0.25], ["Sn", "4a", 0, 0, 0]], "relaxed_in": "BLYP", "starting_structure": "a measured one from the Crystallography Open Database", "before_relaxation": {"space_group": "Fm-3m", "cell": {"a": 6.759}, "sites": [["Mg", "8c", 0.25, 0.25, 0.25], ["Sn", "4a", 0, 0, 0]]}}, "values": {"volume_Å3_per_atom": 27.18, "density_g_per_cm3": 3.41, "formation_energy_eV_per_atom": -0.259, "band_gap_eV": 0.0, "magnetic_order": "none"}, "measured": ["Measured at an unlisted temperature: a = 6.759 Å (Brauer and Tiesler, Zeitschrift für anorganische und allgemeine Chemie 262, 319, 1950; COD 1537878). The relaxed volume is 5.6% larger."], "notes_on_the_results": {"notes": ["Relaxed Mg₂Sn: space group Fm-3m, 3 atoms in the primitive cell, 27.18 Å³ per atom, 3.41 g/cm³", "Neighbours: Mg has 4 Sn at 2.98 Å and 6 Mg at 3.44 Å. Sn has 8 Mg at 2.98 Å [cube].", "Formation energy: −0.259 eV per atom, from hcp Mg (space group P6_3/mmc) and grey Sn (space group Fd-3m).", "Magnetism: no moments survive from a start with parallel spins.", "Band gap (BLYP): none, as the valence and conduction bands overlap, by at least 0.23 eV. The density of states at the Fermi level, averaged over about 0.1 eV, is 0.10 per eV per atom."]}, "run_times": {"this_calculation": ["BLYP single point, 3 runs (3 atoms): from 1 s (5×5×5 k-mesh, spin-polarised) to 3 s (7×7×7 k-mesh, spin-polarised, light settings) on 4 vCPUs (AMD EPYC), summing to 5 s.", "BLYP relaxation, 2 runs (3 atoms): 4 s (8×8×8 k-mesh, 4 steps) and 4 s (14×14×14 k-mesh, 2 steps) on 4 vCPUs.", "BLYP single point with band energies, 4 runs (3 atoms, 8×8×8 k-mesh): from 2 s (bands at 108 k-points) to 3 s (bands at 298 k-points) on 4 vCPUs (AMD EPYC), summing to 9 s.", "Together these used 88 vCPU-seconds."]}}